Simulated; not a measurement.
{"formula": "RuSi", "space_group": "C2/m", "property": "optical response and colour of a metal", "method": {"name": "r²SCAN", "program": "dft", "known_error": "In our tests on 21 metals, its reflectance near 633 nm missed the measured one by 4 percentage points in the median, but by 19 to 28 in copper, TiN and AuAl₂, and in an earlier test by 38 in VN."}, "notes": ["The spectrum is that of independent particles, without local fields or spin–orbit coupling. The free electrons' damping isn't calculated, but taken as 0.1 eV. The transitions between bands are smeared by 0.1 eV, and their lifetimes, which would smooth peaks and dips, are left out.", "A reflectance is a flat surface's at normal incidence, and the colour is that of its mirror reflection in daylight. They and ε are means over polarisations. The film is free-standing and has that mean ε, and the sunlight is AM1.5G. The sphere is far smaller than the wavelength, and a value for a range is a mean over photon energy. The dip is the lowest clear local minimum from 390 to 750 nm, and its place is only rough.", "The lowest plasmon is taken as the first energy at which ε₁ rises through zero with an ε₂ under 2, or under 5 if that zero is sharp. The strongest peak of energy loss can lie far higher. Over 8 eV ε₁ often grazes zero, so the plasmon can be many eV wide, and another zero could have counted. Its energy hasn't been tested against measurement."], "structure": {"cell": {"a": 8.761, "b": 2.862, "c": 4.217, "beta": 106.31}, "sites": [["Ru", "4i", 0.1184, 0, 0.2984], ["Si", "4i", 0.3755, 0, 0.1868]], "relaxed_in": "r²SCAN", "starting_structure": "a calculated one from the Alexandria database"}, "values": {"unscreened_plasma_energy_of_free_electrons_eV": 4.66, "least_unscreened_plasma_energy_over_polarisations_eV": 4.14, "polarisation_of_plasmon_and_onset": "in the direction in which the crystal conducts best", "lowest_plasmon_eV": 23.69, "interband_onset_eV": null, "reflectance_percent": {"450 nm": 49, "550 nm": 44, "633 nm": 41, "650 nm": 42}, "permittivity_at_633_nm": {"ε1": 9.0, "ε2": 13}, "dip_in_reflectance": {"wavelength_nm": 620, "reflectance_percent": 41}, "interband_ε2": {"0.5 eV": 17, "0.75 eV": 18, "1 eV": 22, "1.25 eV": 19, "1.5 eV": 19, "2 eV": 13, "3 eV": 17, "5 eV": 11}, "colour_CIELAB": {"L*": 72, "a*": -2, "b*": -5, "C*": 5}, "sunlight_absorbed_by_an_opaque_piece_percent": 50, "daylight_through_a_10_nm_film_percent": 26, "width_of_hyperbolic_range_eV": 0.0, "absorption_of_a_small_sphere_in_water_um2_per_um3": {"400 to 700 nm": 10, "700 to 1350 nm": 6.3}, "mean_interband_ε2_from_800_to_2500_nm": 19}, "ground_state": {"method": "r²SCAN", "program": "dft", "energy_above_hull_meV_per_atom": 98, "magnetic_order": "none"}, "notes_on_the_results": {"notes": ["The DFT code found the electrons' ground state again for the spectrum, with its own PAW datasets, at the structure that an earlier build had relaxed. The spectrum's ε₁ includes, at each photon energy, the part from the empty bands above those that are summed, and from the atoms' cores where their datasets allow that.", "The free electrons' plasma energy is 4.66 eV (5.4 along c, 4.4 along b and 4.1 perpendicular to the bc plane). The plasmon is given for light polarised in the direction in which the crystal conducts best. That polarisation's ε₁ first rises through zero at 1.17 eV, but with an ε₂ of 14 that is too damped to count as a plasmon. The lowest zero that is sharp, or has little loss, is the plasmon at 23.69 eV.", "Up to 8 eV, the mean ε₂ of the transitions between bands has local peaks of 22 at 1.0 eV and 21 at 2.7 eV. For light polarised in the direction in which the crystal conducts best, the ε₂ of the transitions between bands is already over 1 at 0.3 eV, the lowest energy that is looked at, so no onset is given. A clear window, in which it stays under 1 just above the plasmon, is looked for only where the plasmon lies under 5 eV.", "At 633 nm, depending on the polarisation, the reflectance runs from 37 to 45%, a contrast of 8 points.", "Between 0.5 and 5 eV, a small sphere of it in water absorbs with its most prominent peak at 1.76 eV, where its cross-section for each volume is 9.2 μm² per μm³ and ε is 3.3 + 12i for the polarisation that absorbs most. By 5 eV that cross-section has risen further, to 35. The sphere's plasmon needs ε₁ near −3.5 and a small ε₂.", "From 6.34 eV to 8 eV, the highest that is looked at, ε₁ is negative for one polarisation and positive for another, and that is the widest of several such stretches. But to count as hyperbolic it has to be larger in size than ε₂ in both, and no such range is 0.05 eV wide. Within that stretch it comes nearest at 6.84 eV, where ε is −1.3 + 9.8i at 25° from c and 4.4 + 10i at 42° from a.", "The remaining notes are on the crystal's structure and ground state.", "The crystal lies 98 meV per atom above another structure of this formula, one from the Materials Project in space group P2_13."]}, "run_times": {"this_property": ["r²SCAN single point with independent-particle optics (4 atoms, 1,250 k-points, 28 empty bands, k·p interpolation between the k-points): 42 s on 16 vCPUs (Intel Xeon)."]}}